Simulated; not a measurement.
{"formula": "Nb6MoRh", "space_group": "Pm-3", "property": "plasma frequency and Fermi velocity", "method": {"name": "r²SCAN", "program": "The DFT code and BoltzTraP2 26.3.1", "known_error": "In our tests on 28 metals, its plasma frequencies missed the measured ones by 13% in the median and were mostly too high, most of all in the magnets Fe and FeSn, at 1.7 and 2.6 times the measured."}, "notes": ["BoltzTraP2 interpolated the bands from 589 irreducible k-points. The sums over the Fermi surface are at 300 K, without spin–orbit coupling. The plasma frequency is Drude's, unscreened. All electrons are taken to have one mean free path λ, which isn't calculated. Correlations that make electrons heavier are left out."], "values": {"plasma_frequency_eV": 3.93, "rms_fermi_velocity_1e5_m_per_s": 3.61, "resistivity_times_mean_free_path_1e-16_ohm_m2": 12.3}, "structure": {"cell": {"a": 5.179}, "sites": [["Nb", "6f", 0.2496, 0, 0.5], ["Mo", "1a", 0, 0, 0], ["Rh", "1b", 0.5, 0.5, 0.5]], "relaxed_in": "r²SCAN", "starting_structure": "a calculated one from the Alexandria database"}, "ground_state": {"method": "r²SCAN", "program": "dft", "energy_above_hull_meV_per_atom": 57, "magnetic_order": "none"}, "notes_on_the_results": {"notes": ["On their own k-mesh, these sums have 0.79 states per eV and atom at the Fermi level."]}, "run_times": {"this_property": ["r²SCAN single point with band energies, 2 runs (8 atoms, 432 k-points): 18 s (bands at 45 k-points) and 18 s (bands at 90 k-points) on 4 vCPUs (Intel Xeon).", "r²SCAN single point with band energies, 5 runs (8 atoms, 432 k-points): from 7 s to 13 s (both of those: bands at 320 k-points) on 16 vCPUs, summing to 53 s.", "BoltzTraP2, band interpolation and Boltzmann transport, 4 runs (8 atoms, 7 bands): from 3 s (45 irreducible k-points) to 7 s (589 irreducible k-points) on 4 vCPUs (Intel Xeon), summing to 18 s.", "Together these used 18 vCPU-minutes."]}}